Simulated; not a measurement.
{"formula": "Sr2PuS4", "space_group": "Pbam", "property": "relaxed structure and formation energy", "method": {"name": "r²SCAN+rVV10", "program": "dft", "known_error": "On compounds of Pa to Cm in our tests, with or without rVV10, it missed over 50 measured formation enthalpies by 0.07 to 0.08 eV per atom and 147 volumes by 2.2% on average."}, "notes": ["A learned potential took the relaxation's first steps, and DFT finished it. No distortion of lower symmetry was looked for, except any that an order of spins or orbitals brings, so the crystal may be unstable against one.", "The values with spin–orbit coupling rest on a further run, with no atom moved and the spins started along c. All the others leave it out. With Pa to Cm we haven't tested the coupling's effect on the formation energy against measurement, and it can differ much between functionals and between programs.", "The hull is built from a list of measured and predicted phases of these elements, in the same method. Most of those were relaxed by a learned potential and then loosely by DFT, which in a few left the potential's cell as it was.", "In our tests the cohesive energies of Th to Cm missed by up to 1 eV per atom.", "The density takes Pu's mass number as 244.", "A label such as S1 counts that element's sites, in the structure's order.", "Our list of phases has no other structure of this formula, so none was compared.", "A partly filled 5f shell has several states in r²SCAN, and a calculation can end in one that is up to 0.1 eV per atom above the lowest, with another gap and another ranking of the magnetic orders.", "The moments on plutonium are the spins alone, without the orbital moment, which opposes the spin and is usually as large or larger. The real moments on plutonium, and their order, may be quite different, or they may vanish. With five 5f electrons plutonium's real moment is about 1 μB at most, and with six it is zero, so a larger spin here doesn't mean a larger real moment.", "Plutonium has no stable isotope, so this crystal is radioactive.", "r²SCAN+rVV10 can choose the wrong magnetic order, or give one to a crystal that really has none."], "caution": "Some of these results are doubtful; see the notes after them.", "structure": {"cell": {"a": 7.337, "b": 11.877, "c": 4.224}, "sites": [["Sr", "4g", 0.0839, 0.317, 0], ["Pu", "2b", 0, 0, 0.5], ["S", "4g", 0.2267, 0.0492, 0], ["S", "4h", 0.1353, 0.7946, 0.5]], "relaxed_in": "r²SCAN+rVV10", "before_relaxation": {"source": "a calculated one from the Alexandria database", "space_group": "Pbam", "cell": {"a": 7.378, "b": 12.062, "c": 4.216}, "sites": [["Sr", "4g", 0.0834, 0.317, 0], ["Pu", "2b", 0, 0, 0.5], ["S", "4g", 0.2259, 0.0479, 0], ["S", "4h", 0.1342, 0.7966, 0.5]]}}, "values": {"formation_energy_eV_per_atom": -2.198, "energy_above_hull_meV_per_atom": 12, "cohesive_energy_eV_per_atom": 5.04, "band_gap_eV": 0.55, "gap_is_direct": false, "least_direct_gap_eV": 0.82, "density_g_per_cm3": 4.94, "volume_Å3_per_atom": 26.29, "magnetic_order": "ferromagnetic", "kind_of_order_is_decided_in_this_method": false, "net_moment_μB_per_formula_unit": 4.0, "formation_energy_with_spin_orbit_eV_per_atom": -2.214, "band_gap_with_spin_orbit_eV": 0.58, "dimensions_of_bonding": 3, "is_polar": false, "nearest_neighbours_Å": {"Pu–S": 2.63, "Sr–S": 2.96}, "neighbours": {"Sr": "7 S at 2.96 to 3.35 Å", "Pu": "6 S (2 at 2.63 and 4 at 2.75 Å) [PuS₆ octahedron, angles 80 to 100°]", "S1": "2 Pu at 2.75 Å (100° apart) and 3 Sr (1 at 3.07, 1 at 3.09 and 1 at 3.35 Å)", "S2": "1 Pu at 2.63 Å and 4 Sr (2 at 2.96 and 2 at 2.97 Å)"}, "shortest_distances_of_other_pairs_Å": {"Sr–Sr": 4.0}, "lowest_mixture_of_other_formulas": [{"formula": "SrS", "space_group": "Fm-3m", "share_of_atoms": 0.571, "formation_energy_eV_per_atom": -2.489, "structure_is_from": "the Materials Project"}, {"formula": "Pu3S5", "space_group": "Pnma", "share_of_atoms": 0.229, "formation_energy_eV_per_atom": -2.043, "structure_is_by_analogy": true}, {"formula": "Pu2S5", "space_group": "P4_2/nmc", "share_of_atoms": 0.2, "formation_energy_eV_per_atom": -1.601, "structure_is_by_analogy": true}], "energy_above_that_mixture_meV_per_atom": 12}, "notes_on_the_results": {"notes": ["Through its 7 S, Sr shares faces with 2 Sr, edges with 3 Sr and 4 Pu, and corners with 6 Sr and 2 Pu. Through its 6 S, Pu shares edges with 8 Sr and 2 Pu, and corners with 4 Sr.", "The formation energy is relative to fcc Sr (ferromagnetic in r²SCAN+rVV10, unlike the real metal; the moments lower that metal by about 8 meV per Sr atom), distorted δ-Pu (not its usual form, antiferromagnetic in r²SCAN+rVV10, unlike the real metal) and orthorhombic S₈.", "The magnetic order is undecided, since the lowest states are too close to rank with confidence.", "The gap depends on the order: in r²SCAN+rVV10 and on the same k-points, another state, with opposed spins and no net moment, has a gap that is 0.14 eV wider.", "The band gap is indirect, from Γ to the zone-boundary point k = (0, 0, 0.5). Both edges of the gap belong to the majority spin. The least direct gap within one spin lies at the zone-boundary point k = (0, 0, 0.5). r²SCAN puts the filled 5f levels of plutonium too high and the empty ones too low, so the real gap may be much wider than r²SCAN's. Here k is in the reciprocal axes of the conventional cell."]}, "run_times": {"relaxation_and_ground_state": ["The learned potential PET-OMat, first guess at the structure, which DFT may not use (14 atoms): 8 s on 4 vCPUs (Intel Xeon).", "r²SCAN+rVV10 single point (14 atoms, 24 k-points, spin-polarised): 87 s on 4 vCPUs (Intel Xeon).", "r²SCAN+rVV10 single point, 16 runs (spin-polarised): from 9 s (14 atoms, 72 k-points, light settings) to 82 s (28 atoms, 30 k-points, light settings) on 16 vCPUs, summing to 10 min.", "r²SCAN+rVV10 relaxation (14 atoms, 60 k-points, spin-polarised, 6 steps): 54 s on 16 vCPUs (AMD EPYC).", "r²SCAN+rVV10 single point with band energies, 4 runs (14 atoms, spin-polarised): from 15 s (36 k-points, bands at 16 k-points) to 76 s (120 k-points, bands at 102 k-points) on 16 vCPUs, summing to 2.3 min.", "r²SCAN+rVV10+SOC single point with band energies (14 atoms, 36 k-points, bands at 16 k-points): 87 s on 16 vCPUs (AMD EPYC).", "Together these used 4.0 vCPU-hours."]}}